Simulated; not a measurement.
{"material": "amorphous SiO₂/largely crystalline HfO₂ with an oxide layer of 75% Tb and 25% Ca", "family": "dipole layers between amorphous silica and largely crystalline hafnia", "design": {"dopant": "Tb", "codopant": "Ca", "share": 25}, "added_cations_1e14_per_cm2": {"Ca": 1.81, "Tb": 5.44}, "method": "Learned potentials made this structure. NEP89 quenched the two films, and PET-MAD relaxed them, and then, with every mass set to 25 u, melted the middle of the stack at 5000 K, held it at 3200 K for 4.5 ps, cooled it to 1400 K in 9 ps and then to 100 K, and relaxed it. r²SCAN in our DFT code at 500 eV (PAW, Γ point, dipole correction) then relaxed it for up to 12 steps, towards 0.12 eV/Å. Atoms tagged 0 stayed where the potentials put them, and those tagged 2 moved as one body. The undoped stacks' and crystalline oxides' values were calculated beforehand in our DFT code, with the same PAW files. A threshold shift is the vacuum step of a blank, which is the same stack with a layer of HfO₂, less this stack's. The learned potential is poor for open 4f shells, so it melted Y in place of Tb, and only the DFT relaxation tells the two apart. There Tb is trivalent, with its 4f electrons held in the core, so their levels are left out of the gap.", "check_against_measurements": "This method missed its check: for six elements, differences between mean shifts were 0.32 V off, where 0.25 was allowed and predicting no change gives 0.44. That supports a large change's direction, and not its size. The other quantities are unchecked. No measured shift was compared for Ca. No measured shift was compared for Tb.", "limits": "There is no silicon channel, gate metal or fixed charge, and the layer was put at the interface by hand. The potentials have no explicit long-range electrostatics. PET-MAD's energies favour large dipoles more than r²SCAN's do, so it probably exaggerates differences between layers. The slab's free faces can set its gap. The melt's height is fixed by an assumed volume for each oxide, which the added thickness mostly repeats.", "note": "This is one small glass. Its step scatters from glass to glass by 0.6 to 1.2 V, depending on the layer, so only the mean of many is a prediction. A state's shares are as our DFT code divides it among the atoms, and another division would give other shares.", "caution": "Some of these results are doubtful; see the notes after them.", "zero_of_the_shifts": "The blank only adds HfO₂ to HfO₂, which should shift nothing, yet its vacuum step lies 0.26 ± 0.05 V from that of the stack with no layer, for an unknown cause. So the zero of these shifts is unsure by about that much, and those from the blank were mostly more negative than the measured ones.", "threshold_shift_of_all_cells_V": {"mean": -0.544, "standard_error": 0.074, "cells": 127, "mean_from_the_stack_with_no_layer": -0.282}, "r2SCAN": {"vacuum_step_hafnia_less_silica_eV": 0.09, "slab_gap_eV": 3.976, "highest_filled_state_shares": {"O": 0.94, "Si": 0.0, "Hf": 0.03, "Tb": 0.02, "Ca": 0.01}, "lowest_empty_state_shares": {"O": 0.68, "Si": 0.22, "Hf": 0.01, "Tb": 0.04, "Ca": 0.05}, "threshold_shift_V": -0.974, "largest_force_left_eV_per_angstrom": 0.117, "dopants": {"Ca": {"effective_coordination_number": 3.76, "oxygen_bond_angstrom": 2.267, "share_of_its_oxygens_on_Si": 0.5, "share_of_its_oxygens_on_Hf": 0.38}, "Tb": {"effective_coordination_number": 5.66, "oxygen_bond_angstrom": 2.3, "share_of_its_oxygens_on_Si": 0.19, "share_of_its_oxygens_on_Hf": 0.77}}, "Si_O_Si_bridges": 46, "oxygens_on_one_Si": 4, "O_O_bonds": 0}, "structure_from_the_learned_potentials": {"cell_angstrom": [10.5, 10.5, 29.0], "elements": "O Si O O O O Si O O O Si O O Si O O Si Si Si O O Si O O O Si Si O Si O O O Si O O Si Si O O Si O Si O Si O O O O Si Si O O Si O O Si O O Si O O O O O O O Si O O O Si O O O Hf O O O O O Hf O O Hf O O Hf O O O Hf O O O Hf O O O Hf O Hf O O O O O O O O O O O Hf O O Hf Hf Hf O O Hf O O Hf Hf Hf Hf Hf Hf Hf O O O Hf Hf Hf O O O O O O Hf O Tb O Ca O O Tb O O O O Tb Tb O O Tb Ca O Tb O", "tags": "0100100010110011011101001011001101001001100010000001001000010111011011111122122211121122122121122121112221121222221121222221212221111111211112121111111111111111111", "positions_angstrom": [[7.891, 5.193, 6.383], [9.263, 1.927, 10.644], [6.822, 0.282, 8.112], [1.609, 0.13, 8.063], [1.907, 1.501, 10.316], [0.536, 1.276, 5.941], [8.693, 3.921, 7.047], [8.406, 7.182, 8.084], [2.971, 8.541, 12.717], [0.491, 7.145, 7.976], [8.877, 4.705, 10.129], [7.84, 1.86, 9.892], [2.058, 3.404, 5.433], [9.74, 7.282, 9.023], [9.614, 6.13, 10.171], [7.065, 8.785, 9.922], [4.563, 2.6, 8.321], [2.323, 7.43, 11.813], [3.417, 4.745, 11.512], [7.335, 4.814, 10.665], [5.439, 8.671, 7.816], [10.243, 8.778, 11.52], [3.94, 5.146, 5.294], [1.858, 6.798, 5.703], [3.147, 4.979, 9.916], [4.308, 0.776, 5.993], [6.061, 5.796, 10.894], [0.653, 7.45, 11.946], [6.03, 9.64, 8.966], [7.02, 7.79, 5.91], [6.157, 1.554, 12.174], [3.752, 0.729, 12.016], [7.302, 1.797, 8.379], [9.999, 8.639, 9.893], [4.41, 7.724, 5.548], [0.564, 7.515, 6.38], [7.137, 8.479, 11.501], [9.622, 7.086, 5.752], [4.414, 2.258, 5.244], [3.215, 1.965, 11.076], [0.438, 9.996, 12.225], [1.221, 1.483, 8.865], [6.127, 2.892, 8.419], [3.434, 6.524, 6.03], [5.055, 4.86, 11.79], [3.928, 3.719, 7.367], [5.436, 10.142, 5.635], [4.317, 1.161, 7.584], [8.194, 6.815, 6.504], [3.628, 3.622, 5.778], [8.135, 2.38, 7.095], [2.667, 5.897, 12.332], [0.884, 2.815, 6.362], [3.536, 6.479, 7.64], [10.185, 1.394, 9.405], [1.424, 10.497, 6.441], [8.848, 4.271, 8.607], [2.868, 0.084, 5.705], [5.616, 8.594, 6.199], [9.662, 3.533, 10.921], [0.703, 9.109, 6.122], [6.621, 6.985, 11.834], [2.957, 3.283, 11.992], [5.118, 10.359, 10.093], [10.112, 3.799, 6.274], [4.168, 2.482, 9.878], [3.646, 6.396, 9.254], [1.507, 2.741, 7.878], [5.266, 6.386, 9.624], [6.182, 9.52, 12.337], [5.347, 0.319, 11.666], [2.864, 7.483, 10.207], [5.12, 0.79, 17.947], [4.86, 8.641, 17.655], [10.118, 0.626, 22.227], [8.371, 10.01, 21.94], [10.129, 0.989, 20.106], [6.619, 9.688, 23.751], [8.369, 7.286, 21.748], [8.366, 2.037, 21.74], [8.524, 2.336, 16.466], [6.554, 8.51, 19.567], [8.018, 0.879, 17.794], [4.868, 8.54, 23.329], [6.539, 6.029, 20.109], [1.506, 1.934, 14.077], [1.367, 8.542, 23.332], [1.367, 4.764, 21.942], [1.66, 6.199, 17.928], [4.867, 10.011, 21.937], [8.367, 3.288, 23.326], [6.691, 3.342, 16.931], [8.368, 4.761, 21.94], [1.461, 3.716, 18.897], [8.164, 7.218, 19.469], [3.119, 1.995, 23.696], [3.122, 7.246, 23.705], [9.082, 1.426, 12.152], [6.618, 5.875, 22.231], [3.127, 1.062, 20.069], [10.118, 8.489, 16.513], [0.787, 8.752, 18.286], [4.865, 4.763, 21.941], [6.614, 7.247, 23.699], [6.617, 1.996, 23.694], [3.136, 6.031, 20.069], [9.48, 1.108, 15.162], [4.864, 7.288, 21.745], [1.376, 9.233, 15.686], [4.865, 2.037, 21.74], [10.114, 1.994, 23.699], [1.367, 10.012, 21.939], [3.117, 0.626, 22.225], [1.364, 7.29, 21.75], [8.836, 4.536, 13.54], [8.312, 1.83, 19.597], [8.369, 8.54, 23.331], [3.101, 4.817, 18.176], [3.116, 9.688, 23.752], [1.364, 2.039, 21.742], [4.866, 3.288, 23.326], [10.119, 9.686, 23.755], [10.115, 7.244, 23.708], [1.484, 7.381, 19.563], [10.117, 5.878, 22.234], [1.354, 1.878, 19.55], [1.366, 3.29, 23.328], [6.619, 0.624, 22.224], [3.116, 5.878, 22.233], [6.598, 9.708, 17.779], [10.09, 6.425, 19.916], [4.855, 5.932, 18.011], [6.672, 0.634, 20.119], [6.4, 4.61, 18.464], [4.793, 7.487, 19.423], [5.039, 1.827, 19.663], [6.617, 4.436, 23.754], [8.433, 8.537, 17.86], [1.533, 1.117, 17.712], [6.764, 3.155, 19.8], [3.056, 3.692, 16.446], [10.117, 4.435, 23.756], [1.794, 2.256, 16.032], [3.116, 4.436, 23.756], [10.232, 5.028, 17.722], [4.466, 3.527, 18.891], [9.418, 6.619, 13.986], [3.106, 8.604, 19.534], [3.297, 0.797, 15.65], [7.936, 10.491, 14.13], [6.474, 10.261, 15.805], [7.207, 2.176, 14.748], [8.658, 8.57, 12.1], [9.164, 3.134, 18.351], [2.022, 10.203, 13.816], [5.333, 1.68, 15.974], [8.086, 5.729, 18.108], [10.409, 3.367, 16.028], [2.782, 9.708, 17.448], [6.962, 3.454, 12.908], [10.129, 6.588, 16.121], [10.064, 2.767, 13.684], [8.989, 8.748, 14.877]]}, "structure_after_r2SCAN": {"cell_angstrom": [10.5, 10.5, 29.0], "elements": "O Si O O O O Si O O O Si O O Si O O Si Si Si O O Si O O O Si Si O Si O O O Si O O Si Si O O Si O Si O Si O O O O Si Si O O Si O O Si O O Si O O O O O O O Si O O O Si O O O Hf O O O O O Hf O O Hf O O Hf O O O Hf O O O Hf O O O Hf O Hf O O O O O O O O O O O Hf O O Hf Hf Hf O O Hf O O Hf Hf Hf Hf Hf Hf Hf O O O Hf Hf Hf O O O O O O Hf O Tb O Ca O O Tb O O O O Tb Tb O O Tb Ca O Tb O", "tags": "0100100010110011011101001011001101001001100010000001001000010111011011111122122211121122122121122121112221121222221121222221212221111111211112121111111111111111111", "positions_angstrom": [[7.891, 5.193, 6.383], [9.286, 1.89, 10.57], [6.822, 0.282, 8.112], [1.609, 0.13, 8.063], [1.841, 1.619, 10.339], [0.536, 1.276, 5.941], [8.693, 3.921, 7.047], [8.406, 7.182, 8.084], [3.068, 8.565, 12.601], [0.491, 7.145, 7.976], [8.913, 4.701, 10.136], [7.836, 1.873, 9.882], [2.058, 3.404, 5.433], [9.74, 7.282, 9.023], [9.657, 6.126, 10.163], [7.092, 8.805, 9.883], [4.563, 2.6, 8.321], [2.356, 7.466, 11.749], [3.471, 4.794, 11.506], [7.36, 4.851, 10.633], [5.439, 8.671, 7.816], [10.289, 8.837, 11.439], [3.94, 5.146, 5.294], [1.858, 6.798, 5.703], [3.216, 4.982, 9.901], [4.308, 0.776, 5.993], [6.108, 5.858, 10.879], [0.685, 7.51, 11.883], [6.03, 9.64, 8.966], [7.02, 7.79, 5.91], [6.05, 1.689, 12.089], [3.727, 0.724, 11.953], [7.302, 1.797, 8.379], [9.989, 8.662, 9.831], [4.41, 7.724, 5.548], [0.564, 7.515, 6.38], [7.172, 8.55, 11.467], [9.622, 7.086, 5.752], [4.414, 2.258, 5.244], [3.196, 2.005, 11.082], [0.522, 10.069, 12.047], [1.221, 1.483, 8.865], [6.127, 2.892, 8.419], [3.434, 6.524, 6.03], [5.098, 4.951, 11.79], [3.928, 3.719, 7.367], [5.436, 10.142, 5.635], [4.317, 1.161, 7.584], [8.194, 6.815, 6.504], [3.628, 3.622, 5.778], [8.135, 2.38, 7.095], [2.664, 5.934, 12.283], [0.884, 2.815, 6.362], [3.536, 6.479, 7.64], [10.162, 1.35, 9.308], [1.424, 10.497, 6.441], [8.848, 4.271, 8.607], [2.868, 0.084, 5.705], [5.616, 8.594, 6.199], [9.721, 3.487, 10.847], [0.703, 9.109, 6.122], [6.677, 7.052, 11.803], [3.038, 3.334, 11.986], [5.104, 10.358, 10.067], [10.112, 3.799, 6.274], [4.137, 2.46, 9.853], [3.679, 6.404, 9.242], [1.507, 2.741, 7.878], [5.301, 6.43, 9.605], [6.246, 9.625, 12.277], [5.339, 0.377, 11.623], [2.861, 7.493, 10.14], [5.286, 0.782, 17.606], [5.126, 8.646, 17.378], [10.346, 0.585, 21.87], [8.598, 9.968, 21.584], [10.36, 0.962, 19.761], [6.846, 9.646, 23.395], [8.597, 7.245, 21.392], [8.594, 1.995, 21.384], [8.797, 2.327, 16.221], [6.792, 8.468, 19.292], [8.246, 0.87, 17.492], [5.095, 8.499, 22.973], [6.758, 5.986, 19.761], [1.642, 2.003, 13.788], [1.595, 8.501, 22.976], [1.594, 4.722, 21.586], [1.921, 6.26, 17.582], [5.095, 9.97, 21.581], [8.595, 3.246, 22.97], [6.931, 3.312, 16.601], [8.596, 4.72, 21.584], [1.707, 3.744, 18.544], [8.398, 7.182, 19.144], [3.346, 1.954, 23.34], [3.35, 7.205, 23.348], [9.116, 1.359, 12.053], [6.845, 5.834, 21.875], [3.329, 1.041, 19.681], [10.406, 8.502, 16.319], [1.008, 8.823, 18.105], [5.093, 4.721, 21.585], [6.842, 7.206, 23.343], [6.844, 1.954, 23.338], [3.388, 6.0, 19.719], [9.815, 1.066, 15.001], [5.092, 7.246, 21.388], [1.678, 9.204, 15.54], [5.093, 1.995, 21.384], [10.342, 1.953, 23.343], [1.595, 9.97, 21.583], [3.345, 0.585, 21.869], [1.592, 7.248, 21.394], [8.931, 4.63, 13.238], [8.54, 1.802, 19.286], [8.597, 8.498, 22.974], [3.338, 4.852, 17.808], [3.344, 9.647, 23.396], [1.592, 1.998, 21.386], [5.094, 3.246, 22.97], [10.347, 9.645, 23.399], [10.343, 7.203, 23.352], [1.731, 7.385, 19.252], [10.345, 5.836, 21.878], [1.559, 1.906, 19.206], [1.594, 3.248, 22.972], [6.847, 0.583, 21.868], [3.344, 5.836, 21.877], [6.833, 9.726, 17.589], [10.33, 6.383, 19.562], [5.107, 5.93, 17.643], [6.876, 0.585, 19.722], [6.619, 4.594, 18.123], [5.039, 7.446, 19.106], [5.244, 1.837, 19.314], [6.844, 4.394, 23.398], [8.672, 8.547, 17.6], [1.733, 1.173, 17.37], [6.975, 3.121, 19.449], [3.269, 3.788, 16.056], [10.344, 4.393, 23.4], [2.018, 2.334, 15.717], [3.343, 4.394, 23.4], [10.477, 5.039, 17.452], [4.688, 3.519, 18.503], [9.584, 6.634, 13.823], [3.37, 8.579, 19.248], [3.491, 0.867, 15.325], [8.255, 10.474, 13.927], [6.738, 10.257, 15.551], [7.611, 2.182, 14.458], [8.7, 8.676, 12.028], [9.436, 3.107, 18.087], [2.118, 10.249, 13.684], [5.595, 1.631, 15.626], [8.307, 5.708, 17.772], [10.611, 3.437, 15.714], [3.069, 9.784, 17.253], [7.034, 3.536, 12.814], [10.367, 6.615, 15.89], [10.152, 2.823, 13.47], [9.355, 8.771, 14.648]]}, "notes_on_the_results": {"known_limit": "Where our DFT code holds a lanthanide's 4f shell in the core, it uses pslibrary's PAW files with an added f projector. That projector was set by agreement with VASP, so a repeat in VASP isn't wholly independent. "}, "run_times": ["melt and quench of 2 cells with the learned potential PET-MAD, 64 runs (163 atoms): 2,043 to 5,479 s each on 4 vCPUs (AMD EPYC, Intel Xeon).", "r²SCAN relaxation in our DFT code, 127 runs (163 atoms): 131 to 1,026 s each on 16 vCPUs (AMD EPYC, Intel Xeon).", "HSE06 single point in our DFT code, 4 runs (163 atoms): 568 to 912 s each on 16 vCPUs (AMD EPYC, Intel Xeon)."]}